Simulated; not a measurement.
{"formula": "K2BaCeO4", "space_group": "P2/m", "property": "band gap", "method": {"name": "HSE06, without phonons or spin–orbit coupling, but for the values that name the coupling", "program": "dft", "known_error": "In our three tests on gaps that end in an empty f level, HSE06 without spin–orbit coupling lay 0 to 1.1 eV above the measured optical gap."}, "notes": ["Coordinates of k are in the reciprocal axes of the conventional cell."], "structure": {"cell": {"a": 6.608, "b": 3.698, "c": 6.586, "beta": 110.6}, "sites": [["K", "1a", 0, 0, 0], ["K", "1e", 0.5, 0.5, 0], ["Ba", "1f", 0, 0.5, 0.5], ["Ce", "1g", 0.5, 0, 0.5], ["O", "2m", 0.2892, 0, 0.6902], ["O", "2n", 0.2924, 0.5, 0.3033]], "relaxed_in": "r²SCAN", "starting_structure": "a calculated one from the Alexandria database"}, "values": {"band_gap_eV": 3.95, "gap_type": "indirect", "valence_top_at": "Γ", "conduction_bottom_at": "zone-boundary point k = (0, 0.5, 0.5)", "least_direct_gap_eV": 4.06, "least_direct_gap_at": "zone-boundary point k = (0, 0.5, 0)", "band_gap_with_spin_orbit_eV": 3.85}, "ground_state": {"method": "r²SCAN", "program": "dft", "energy_above_hull_meV_per_atom": 28, "band_gap_eV": 2.38, "magnetic_order": "none"}, "notes_on_the_results": {"notes": ["The gap with spin–orbit coupling is HSE06's, less the 0.10 eV that the coupling takes from the gap in r²SCAN on this structure."]}, "run_times": {"this_property": ["HSE06 single point with band energies (8 atoms, 54 k-points, bands at 7 k-points): 74 s on 16 vCPUs (Intel Xeon).", "r²SCAN+SOC single point with band energies (8 atoms, 54 k-points, with a search for the band edges over many further k-points): 11 s on 16 vCPUs (Intel Xeon).", "Together these used 23 vCPU-minutes.", "Of these, the runs added for a study of the band edges with spin–orbit coupling (methods run: r²SCAN+SOC) used 2.9 vCPU-minutes.", "A calculation may also rest on runs that weren't added for it."]}}